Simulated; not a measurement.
{"formula": "BaAuTeF", "space_group": "P4/nmm", "property": "lattice thermal conductivity", "of": {"temperature_K": 300}, "method": {"name": "harmonic phonons by finite displacements in r²SCAN+rVV10", "program": "Our DFT code for the forces and phonopy 4.13 for the interpolation, with our own scripts for the force constants and sums", "known_error": "In our tests of r²SCAN, 11 of 136 crystals with a measured structure had an imaginary mode, and in 7 crystals whose lowest mode was at 20i to 73i cm⁻¹, VASP's lay within 9 cm⁻¹ of it."}, "notes": ["The values leave out spin–orbit coupling.", "The remaining notes are on the crystal's structure and ground state.", "Without spin–orbit coupling, a narrow gap in r²SCAN+rVV10 of a compound of Sb, Te, Hg or Tl can be too wide as well as too narrow."], "caution": "Some of these results are doubtful; see the notes after them.", "structure": {"origin_choice": 2, "cell": {"a": 4.563, "c": 9.161}, "sites": [["Ba", "2c", 0.25, 0.25, 0.3486], ["Au", "2a", 0.75, 0.25, 0], ["Te", "2c", 0.25, 0.25, 0.8128], ["F", "2b", 0.75, 0.25, 0.5]], "relaxed_in": "r²SCAN+rVV10", "starting_structure": "a calculated one from the Alexandria database"}, "values": {"conductivity_W_per_m_K": null}, "ground_state": {"method": "r²SCAN+rVV10", "program": "our DFT code", "energy_above_hull_meV_per_atom": 56, "magnetic_order": "none"}, "notes_on_the_results": {"notes": ["No conductivity was calculated, since the Boltzmann equation needs every phonon to be real.", "There are imaginary modes at 6 of the 6 wavevectors that were calculated. The lowest calculated mode is 41i cm⁻¹ at Z. It has 63% of its kinetic energy on Au and 27% on Te, and moves the atoms mostly perpendicular to c. Au moves furthest. So the crystal would distort at 0 K, unless zero-point motion prevents it. Heat can make such a structure stable, which harmonic phonons can't show."]}, "run_times": {"this_property": ["Our DFT code, r²SCAN+rVV10 single point (8 atoms, 512 k-points): 22 s on 4 vCPUs (AMD EPYC).", "Our DFT code, r²SCAN+rVV10 single point, 23 runs: from 21 s (8 atoms, 512 k-points) to 52 s (16 atoms, 256 k-points) on 16 vCPUs (AMD EPYC), summing to 14 min.", "Our DFT code, r²SCAN DFPT permittivity and Born charges with their ground state (8 atoms, 128 k-points, 432-point k-mesh for the density and further k-points of its own for the field's response): 40 s on 16 vCPUs (AMD EPYC).", "phonopy, phonon spectrum and thermal properties from given force constants (8 atoms): 2 s on 4 vCPUs (Intel Xeon).", "phonopy, phonon density of states from given force constants (8 atoms): 1 s on 4 vCPUs (Intel Xeon).", "Together these used 3.9 vCPU-hours."]}}